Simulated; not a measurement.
{"series": "Ions by the loss of H from SiHBrIₙ, in the gas", "what_changes": "the number of I ligands, n", "about": "These values are gathered from the members' own records, and the series may have further members that aren't given here. A pair of members is compared in the methods that have both. The methods disagree on it if two put it in opposite orders, each by more than any stated margin, and it's otherwise too close to tell if one is within that margin. Signs are counted likewise. A percentage is null where the mean size is within the margin. Agreement between methods doesn't show that they're right.", "quantities": [{"quantity": "the threshold at 0 K of dissociative attachment, with the electron on what is lost, in eV", "methods_and_checks": ["A threshold is the least energy that an electron has to bring for the parts at rest, with no barrier or resonance calculated, and a negative one means that the step gives out energy. Single points in PySCF, in a triple-zeta basis with diffuse functions (quadruple zeta for CCSD(T)), on ωB97X-D3(BJ) structures, with a shared spin–orbit shift and, unless the value is vertical, zero-point energy. A member may never have been made. Each ion has the lowest form that any start reached. Other isomers weren't searched for, and may lie lower. Thresholds of attachment aren't checked against measurements."], "members": [{"member": "e⁻ + SiHBr → SiBr + H⁻", "ωB97M-V": 2.35, "PBE0-D3(BJ)": 2.34, "r²SCAN-D4": 2.26, "B2GP-PLYP-D3(BJ)": 2.47, "CCSD(T)": 2.35}, {"member": "e⁻ + SiHBrI → SiBrI + H⁻", "ωB97M-V": 1.19, "PBE0-D3(BJ)": 1.54, "r²SCAN-D4": 1.57, "B2GP-PLYP-D3(BJ)": 1.54, "CCSD(T)": 1.34}, {"member": "e⁻ + SiHBrI2 → SiBrI2 + H⁻", "ωB97M-V": 2.85, "PBE0-D3(BJ)": 2.8, "r²SCAN-D4": 2.69, "B2GP-PLYP-D3(BJ)": 2.96, "CCSD(T)": 2.89}], "agreement": {"margin": 0.05, "all methods": {"on_each_member's_sign": {"agree": 3, "disagree": 0}, "on_each_pair's_order": {"agree": 3, "disagree": 0}}, "PBE0-D3(BJ) against ωB97M-V": {"on_each_member's_sign": {"agree": 3, "disagree": 0}, "on_each_pair's_order": {"agree": 3, "disagree": 0}, "mean_difference": 0.0967, "mean_absolute_difference_as_percent_of_the_mean_size": 6.4, "mean_absolute_difference_in_changes_between_members_as_percent_of_their_mean_size": 24.1}, "r²SCAN-D4 against ωB97M-V": {"on_each_member's_sign": {"agree": 3, "disagree": 0}, "on_each_pair's_order": {"agree": 3, "disagree": 0}, "mean_difference": 0.0433, "mean_absolute_difference_as_percent_of_the_mean_size": 9.9, "mean_absolute_difference_in_changes_between_members_as_percent_of_their_mean_size": 32.5}, "B2GP-PLYP-D3(BJ) against ωB97M-V": {"on_each_member's_sign": {"agree": 3, "disagree": 0}, "on_each_pair's_order": {"agree": 3, "disagree": 0}, "mean_difference": 0.193, "mean_absolute_difference_as_percent_of_the_mean_size": 9.1, "mean_absolute_difference_in_changes_between_members_as_percent_of_their_mean_size": 14.5}, "CCSD(T) against ωB97M-V": {"on_each_member's_sign": {"agree": 3, "disagree": 0}, "on_each_pair's_order": {"agree": 3, "disagree": 0}, "mean_difference": 0.0633, "mean_absolute_difference_as_percent_of_the_mean_size": 3.0, "mean_absolute_difference_in_changes_between_members_as_percent_of_their_mean_size": 9.0}}}, {"quantity": "the threshold at 0 K of dissociative ionisation, in eV", "methods_and_checks": ["A threshold is the least energy that an electron has to bring for the parts at rest, with no barrier or resonance calculated, and a negative one means that the step gives out energy. Single points in PySCF, in a triple-zeta basis with diffuse functions (quadruple zeta for CCSD(T)), on ωB97X-D3(BJ) structures, with a shared spin–orbit shift and, unless the value is vertical, zero-point energy. A member may never have been made. Each ion has the lowest form that any start reached. Other isomers weren't searched for, and may lie lower. The check that follows covers only the members that are marked as within it. On 16 measured thresholds of dissociative ionisation (of halomethanes, three hydrides and three carbonyls), ωB97M-V is off by a mean of 0.25 eV (2.1%), which passes the limit of 3% that was set beforehand, as do its trends."], "members": [{"member": "e⁻ + SiHBr → SiBr⁺ + H + 2 e⁻", "ωB97M-V": 10.22, "PBE0-D3(BJ)": 10.31, "r²SCAN-D4": 10.36, "B2GP-PLYP-D3(BJ)": 10.21, "CCSD(T)": 10.34}, {"member": "e⁻ + SiHBrI → SiBrI⁺ + H + 2 e⁻", "ωB97M-V": 10.94, "PBE0-D3(BJ)": 10.94, "r²SCAN-D4": 10.96, "B2GP-PLYP-D3(BJ)": 10.89, "CCSD(T)": 11.0}, {"member": "e⁻ + SiHBrI2 → SiBrI2⁺ + H + 2 e⁻", "ωB97M-V": 10.93, "PBE0-D3(BJ)": 10.79, "r²SCAN-D4": 10.8, "B2GP-PLYP-D3(BJ)": 10.76, "CCSD(T)": 10.92}], "agreement": {"margin": 0.05, "all methods": {"on_each_member's_sign": {"agree": 3, "disagree": 0}, "on_each_pair's_order": {"agree": 2, "disagree": 0, "too_close_to_tell": 1}}, "PBE0-D3(BJ) against ωB97M-V": {"on_each_member's_sign": {"agree": 3, "disagree": 0}, "on_each_pair's_order": {"agree": 2, "disagree": 0, "too_close_to_tell": 1}, "mean_difference": -0.0167, "mean_absolute_difference_as_percent_of_the_mean_size": 0.7, "mean_absolute_difference_in_changes_between_members_as_percent_of_their_mean_size": 31.9}, "r²SCAN-D4 against ωB97M-V": {"on_each_member's_sign": {"agree": 3, "disagree": 0}, "on_each_pair's_order": {"agree": 2, "disagree": 0, "too_close_to_tell": 1}, "mean_difference": 0.01, "mean_absolute_difference_as_percent_of_the_mean_size": 0.9, "mean_absolute_difference_in_changes_between_members_as_percent_of_their_mean_size": 37.5}, "B2GP-PLYP-D3(BJ) against ωB97M-V": {"on_each_member's_sign": {"agree": 3, "disagree": 0}, "on_each_pair's_order": {"agree": 2, "disagree": 0, "too_close_to_tell": 1}, "mean_difference": -0.0767, "mean_absolute_difference_as_percent_of_the_mean_size": 0.7, "mean_absolute_difference_in_changes_between_members_as_percent_of_their_mean_size": 22.2}, "CCSD(T) against ωB97M-V": {"on_each_member's_sign": {"agree": 3, "disagree": 0}, "on_each_pair's_order": {"agree": 2, "disagree": 0, "too_close_to_tell": 1}, "mean_difference": 0.0567, "mean_absolute_difference_as_percent_of_the_mean_size": 0.6, "mean_absolute_difference_in_changes_between_members_as_percent_of_their_mean_size": 18.1}}}, {"quantity": "the threshold at 0 K of dissociative attachment, with the electron on what remains, in eV", "methods_and_checks": ["A threshold is the least energy that an electron has to bring for the parts at rest, with no barrier or resonance calculated, and a negative one means that the step gives out energy. Single points in PySCF, in a triple-zeta basis with diffuse functions (quadruple zeta for CCSD(T)), on ωB97X-D3(BJ) structures, with a shared spin–orbit shift and, unless the value is vertical, zero-point energy. A member may never have been made. Each ion has the lowest form that any start reached. Other isomers weren't searched for, and may lie lower. Thresholds of attachment aren't checked against measurements."], "members": [{"member": "e⁻ + SiHBr → SiBr⁻ + H", "ωB97M-V": 1.88, "PBE0-D3(BJ)": 1.5, "r²SCAN-D4": 1.46, "B2GP-PLYP-D3(BJ)": 1.69, "CCSD(T)": 1.72}, {"member": "e⁻ + SiHBrI → SiBrI⁻ + H", "ωB97M-V": 0.41, "PBE0-D3(BJ)": 0.4, "r²SCAN-D4": 0.49, "B2GP-PLYP-D3(BJ)": 0.45, "CCSD(T)": 0.43}, {"member": "e⁻ + SiHBrI2 → SiBrI2⁻ + H", "ωB97M-V": 0.31, "PBE0-D3(BJ)": 0.3, "r²SCAN-D4": 0.37, "B2GP-PLYP-D3(BJ)": 0.34, "CCSD(T)": 0.39}], "agreement": {"margin": 0.05, "all methods": {"on_each_member's_sign": {"agree": 3, "disagree": 0}, "on_each_pair's_order": {"agree": 2, "disagree": 0, "too_close_to_tell": 1}}, "PBE0-D3(BJ) against ωB97M-V": {"on_each_member's_sign": {"agree": 3, "disagree": 0}, "on_each_pair's_order": {"agree": 3, "disagree": 0}, "mean_difference": -0.133, "mean_absolute_difference_as_percent_of_the_mean_size": 15.4, "mean_absolute_difference_in_changes_between_members_as_percent_of_their_mean_size": 23.6}, "r²SCAN-D4 against ωB97M-V": {"on_each_member's_sign": {"agree": 3, "disagree": 0}, "on_each_pair's_order": {"agree": 3, "disagree": 0}, "mean_difference": -0.0933, "mean_absolute_difference_as_percent_of_the_mean_size": 21.5, "mean_absolute_difference_in_changes_between_members_as_percent_of_their_mean_size": 31.8}, "B2GP-PLYP-D3(BJ) against ωB97M-V": {"on_each_member's_sign": {"agree": 3, "disagree": 0}, "on_each_pair's_order": {"agree": 3, "disagree": 0}, "mean_difference": -0.04, "mean_absolute_difference_as_percent_of_the_mean_size": 10.0, "mean_absolute_difference_in_changes_between_members_as_percent_of_their_mean_size": 14.6}, "CCSD(T) against ωB97M-V": {"on_each_member's_sign": {"agree": 3, "disagree": 0}, "on_each_pair's_order": {"agree": 2, "disagree": 0, "too_close_to_tell": 1}, "mean_difference": -0.02, "mean_absolute_difference_as_percent_of_the_mean_size": 10.0, "mean_absolute_difference_in_changes_between_members_as_percent_of_their_mean_size": 15.3}}}]}